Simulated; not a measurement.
{"formula": "Ca2P2O7", "space_group": "C2/m", "property": "infrared spectrum", "method": {"name": "r²SCAN, from the harmonic vibrations at Γ and the Born charges", "program": "dft", "known_error": "In our tests of r²SCAN on 200 measured infrared and Raman lines of 41 crystals, half of the frequencies were within 1.6% and nine in ten within 7%, soft ones worst, but no intensity was compared with a measurement."}, "notes": ["By symmetry, the optical modes are 8Ag + 7Bg, seen in Raman spectra alone; and 6Au + 9Bu, seen in infrared spectra alone.", "Only a few kinds of bond are examined in naming a mode's motion, so it may also stretch others.", "The lines are at their harmonic, transverse frequencies. Stability away from Γ wasn't calculated. Intensities are areas, averaged over directions and for a mole of the formula as it's written. A relative one has the largest as 100, and is null where symmetry forbids the line. Brackets give the direction of the field that is absorbed. Only the main shares of the kinetic energy are given.", "The remaining notes are on the crystal's structure and ground state.", "The gap in r²SCAN is typically 20 to 30% too narrow, by our tests."], "caution": "Some of these results are doubtful; see the notes after them.", "values": {"infrared_active_lines": 15, "strongest_line_cm-1": 1077, "its_intensity_km_per_mol": 1778, "total_intensity_km_per_mol": 8427, "highest_polar_longitudinal_frequency_cm-1": 1217, "lines": [{"frequency_cm-1": 91, "symmetry": "Au (∥ b)", "relative_intensity": 1, "raman_active": false, "kinetic_energy": "O 91%", "motion": "bends P₂O₇ groups"}, {"frequency_cm-1": 99, "symmetry": "Bu (⊥ b)", "relative_intensity": 1, "raman_active": false, "kinetic_energy": "O 96%", "motion": "bends P₂O₇ groups"}, {"frequency_cm-1": 119, "symmetry": "Bg", "relative_intensity": null, "raman_active": true, "kinetic_energy": "Ca 72%, O 23%"}, {"frequency_cm-1": 168, "symmetry": "Ag", "relative_intensity": null, "raman_active": true, "kinetic_energy": "O 54%, Ca 25%, P 20%", "motion": "turns P₂O₇ groups"}, {"frequency_cm-1": 185, "symmetry": "Bg", "relative_intensity": null, "raman_active": true, "kinetic_energy": "O 83%", "motion": "turns P₂O₇ groups"}, {"frequency_cm-1": 186, "symmetry": "Au (∥ b)", "relative_intensity": 2, "raman_active": false, "kinetic_energy": "O 95%", "motion": "bends P₂O₇ groups"}, {"frequency_cm-1": 215, "symmetry": "Bu (⊥ b)", "relative_intensity": 26, "raman_active": false, "kinetic_energy": "Ca 67%, O 26%"}, {"frequency_cm-1": 223, "symmetry": "Bg", "relative_intensity": null, "raman_active": true, "kinetic_energy": "Ca 69%, O 25%"}, {"frequency_cm-1": 271, "symmetry": "Bu (⊥ b)", "relative_intensity": 27, "raman_active": false, "kinetic_energy": "Ca 63%, O 28%"}, {"frequency_cm-1": 277, "symmetry": "Ag", "relative_intensity": null, "raman_active": true, "kinetic_energy": "Ca 64%, O 31%"}, {"frequency_cm-1": 305, "symmetry": "Au (∥ b)", "relative_intensity": 27, "raman_active": false, "kinetic_energy": "Ca 54%, O 38%"}, {"frequency_cm-1": 314, "symmetry": "Bg", "relative_intensity": null, "raman_active": true, "kinetic_energy": "Ca 51%, O 44%"}, {"frequency_cm-1": 366, "symmetry": "Ag", "relative_intensity": null, "raman_active": true, "kinetic_energy": "O 74%, P 17%", "motion": "bends P₂O₇ groups"}, {"frequency_cm-1": 376, "symmetry": "Bg", "relative_intensity": null, "raman_active": true, "kinetic_energy": "O 95%", "motion": "bends P₂O₇ groups"}, {"frequency_cm-1": 379, "symmetry": "Ag", "relative_intensity": null, "raman_active": true, "kinetic_energy": "O 93%", "motion": "bends P₂O₇ groups"}, {"frequency_cm-1": 412, "symmetry": "Bu (⊥ b)", "relative_intensity": 2, "raman_active": false, "kinetic_energy": "O 95%", "motion": "bends P₂O₇ groups"}, {"frequency_cm-1": 465, "symmetry": "Au (∥ b)", "relative_intensity": 0, "raman_active": false, "kinetic_energy": "O 98%", "motion": "bends P₂O₇ groups"}, {"frequency_cm-1": 516, "symmetry": "Bu (⊥ b)", "relative_intensity": 45, "raman_active": false, "kinetic_energy": "O 59%, P 39%", "motion": "bends P₂O₇ groups"}, {"frequency_cm-1": 520, "symmetry": "Bu (⊥ b)", "relative_intensity": 25, "raman_active": false, "kinetic_energy": "O 68%, P 31%", "motion": "bends P₂O₇ groups"}, {"frequency_cm-1": 524, "symmetry": "Ag", "relative_intensity": null, "raman_active": true, "kinetic_energy": "O 68%, P 30%", "motion": "bends P₂O₇ groups"}, {"frequency_cm-1": 550, "symmetry": "Bg", "relative_intensity": null, "raman_active": true, "kinetic_energy": "O 75%, P 22%", "motion": "bends P₂O₇ groups"}, {"frequency_cm-1": 553, "symmetry": "Au (∥ b)", "relative_intensity": 10, "raman_active": false, "kinetic_energy": "O 77%, P 23%", "motion": "bends P₂O₇ groups"}, {"frequency_cm-1": 698, "symmetry": "Ag", "relative_intensity": null, "raman_active": true, "kinetic_energy": "P 60%, O 39%", "motion": "stretches P–O symmetrically"}, {"frequency_cm-1": 932, "symmetry": "Bu (⊥ b)", "relative_intensity": 70, "raman_active": false, "kinetic_energy": "O 86%", "motion": "stretches P–O"}, {"frequency_cm-1": 1037, "symmetry": "Ag", "relative_intensity": null, "raman_active": true, "kinetic_energy": "O 81%, P 19%", "motion": "stretches P–O symmetrically"}, {"frequency_cm-1": 1068, "symmetry": "Bu (⊥ b)", "relative_intensity": 39, "raman_active": false, "kinetic_energy": "O 93%", "motion": "stretches P–O antisymmetrically"}, {"frequency_cm-1": 1077, "symmetry": "Au (∥ b)", "relative_intensity": 100, "raman_active": false, "kinetic_energy": "O 57%, P 43%", "motion": "stretches P–O antisymmetrically"}, {"frequency_cm-1": 1098, "symmetry": "Bu (⊥ b)", "relative_intensity": 98, "raman_active": false, "kinetic_energy": "O 62%, P 38%", "motion": "stretches P–O antisymmetrically"}, {"frequency_cm-1": 1104, "symmetry": "Bg", "relative_intensity": null, "raman_active": true, "kinetic_energy": "O 56%, P 44%", "motion": "stretches P–O antisymmetrically"}, {"frequency_cm-1": 1105, "symmetry": "Ag", "relative_intensity": null, "raman_active": true, "kinetic_energy": "O 58%, P 42%", "motion": "stretches P–O antisymmetrically"}]}, "structure": {"cell": {"a": 6.875, "b": 9.127, "c": 4.659, "beta": 100.85}, "sites": [["Ca", "4g", 0, 0.3083, 0], ["P", "4i", 0.214, 0, 0.413], ["O", "2c", 0, 0, 0.5], ["O", "4i", 0.3599, 0, 0.7012], ["O", "8j", 0.2263, 0.1388, 0.2355]], "relaxed_in": "r²SCAN", "starting_structure": "a calculated one from the Open Quantum Materials Database"}, "ground_state": {"method": "r²SCAN", "program": "dft", "energy_above_hull_meV_per_atom": 21, "magnetic_order": "none"}, "notes_on_the_results": {"notes": ["The second strongest line, at 1098 cm⁻¹, is 98% as strong as the strongest, so a small error could make them change places.", "The Born charges, as means over directions and each element's atoms, are 2.46 for Ca, 3.75 for P and −1.77 for O. A line's dipole needn't follow from the mean Born charges, since their principal values run from −4.18 to −0.91 for O.", "The remaining notes are on the crystal's structure and ground state.", "The crystal's relaxation began in space group Cm with 11 atoms in the primitive cell, and ended within 0.03 Å of the higher symmetry of space group C2/m.", "The crystal lies 21 meV per atom above another structure of this formula, in space group P4_1."]}, "run_times": {"this_property": ["r²SCAN DFPT Γ-point phonons, permittivity and Born charges with their ground state (11 atoms, 75 k-points, further k-points of its own for the field's response): 9 s on 16 vCPUs (AMD EPYC)."]}}